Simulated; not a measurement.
{"material": "amorphous Si₀.₉B₀.₁O₁.₉₅ on InAs", "family": "amorphous insulators on silicon, germanium and other cubic channels", "design": {"channel": "InAs", "host": "Si", "guest": "B", "share": 0.1, "nitrogen": 0}, "what": "one periodic stack of amorphous Si₀.₉B₀.₁O₁.₉₅ and InAs(001), with two interfaces", "formula": "In48As40B6O127Si53", "method": "A stack is periodic, with two abrupt interfaces on InAs(001), and has no native oxide, interlayer, hydrogen or fixed charge. Both of the channel's faces end in In. The insulator has just enough extra anions to take the electrons of the faces' cut bonds. The insulator was melted and quenched between the faces by the learned potential PET-MAD, with every mass set to 25 u, under restraints that keep the channel whole, its back bonds free of anions, the anions apart and the film unpolarised. Then r²SCAN relaxed it for up to about eight steps at one k-point, with the channel's inner planes held, and lined up the two sides by the potentials at their atoms. The insulator's edges are medians over 6 cells of the glass alone, which PET-MAD quenched and r²SCAN relaxed. They are from PBE0 with 1/ε∞ of exact exchange, in one snapshot of PET-MAD's zero-point and 300 K vibrations. The channel's edges are HSE06's at r²SCAN's lattice, with the valence edge raised as spin–orbit coupling raises r²SCAN's. The code is our DFT code, but for the channel's lattice and spin–orbit shift and the glass's ε∞, which are VASP's.", "check_against_measurements": {"summary": "This method failed its check, against internal photoemission from one group on 12 channels and photoemission from seven groups on silicon. Between channels, a change in the insulator's conduction edge over the channel's valence edge was 0.68 eV off (root mean square), where 0.5 was allowed and predicting no change gives 0.70. A change of insulator was 0.69 eV off for electrons, against 0.64, and 0.87 for holes, against 0.92. Without silica, both were about twice as far off as predicting no change. Against internal photoemission, the conduction edges of insulators other than silica lay 0.5 eV too low on silicon, on average, and 0.5 eV too high on germanium. Barriers for holes were 0.7 eV too high on average, and Al₂O₃'s and HfO₂'s on silicon 0.9 to 2.3 eV too high. Nine of the alloy channels weren't compared, SiGe among them. The channel's gap, which the barrier for electrons subtracts, is unchecked, as are the density, the permittivity and the bonds.", "properties": {}}, "caveats": ["The potential feels no long-range field, and it sets where the ions near the interface end up, and so the interface's dipole. Melting eight pairs again in r²SCAN moved their mean barriers by up to 0.7 eV, and the standard errors leave that out.", "A stack has a gap if r²SCAN gives it over 0.3 eV at its one k-point. The others are averaged in, and the mean is unsound if they are the majority.", "By our own rule, a cell is partly crystallised if its cations' strongest Bragg peak is over half a perfect crystal's. Glassy ones have 0.15 to 0.4 of it, and some lie between.", "The hybrid's gaps of these glasses can miss those of real films by about 2 eV either way. Silica's is 9.9 eV against a measured 8.9 (Afanas'ev and Stesmans, 2000)."], "this_stack": {"electron_barrier_ev": 5.733, "hole_barrier_ev": 4.051, "r2scan_gap_at_one_k_point_ev": 1.111}, "mean_of_all_stacks": {"electron_barrier_ev": 5.255, "hole_barrier_ev": 4.529, "percent_with_a_gap": 80.0}, "partly_crystallised": false, "strongest_bragg_peak_of_the_cations": 0.142, "mean_atom_of_the_channel_faces": {"bonds_to_insulator_anions": 2.375, "bonds_to_insulator_cations": 0.25, "bonds_along_the_face": 0.125, "share_with_under_four_bonds": 0.062}, "largest_force_left_ev_angstrom": 0.103, "quench_ps": 13.8, "structure_from_learned_potential": {"lattice_angstrom": [[12.219, 0.0, 0.0], [0.0, 12.219, 0.0], [0.0, 0.0, 34.19]], "sites_fractional": [["In", 0.0343, 0.975, 0.4659], ["In", 0.2518, 0.3192, 0.4491], ["In", 0.008, 0.4767, 0.4516], ["In", 0.2612, 0.7823, 0.4493], ["In", 0.5207, 0.9985, 0.4461], ["In", 0.7699, 0.27, 0.4331], ["In", 0.5006, 0.51, 0.4535], ["In", 0.7767, 0.7723, 0.43], ["As", 0.1302, 0.3996, 0.3939], ["As", 0.3767, 0.1427, 0.4124], ["As", 0.1285, 0.8866, 0.4022], ["As", 0.3867, 0.6407, 0.4047], ["As", 0.6116, 0.3804, 0.4005], ["As", 0.8985, 0.1178, 0.4078], ["As", 0.6304, 0.8867, 0.3936], ["As", 0.895, 0.6204, 0.3998], ["In", 0.0028, 0.2506, 0.3578], ["In", 0.2578, 0.0118, 0.3599], ["In", 0.007, 0.7555, 0.3568], ["In", 0.2689, 0.5204, 0.3557], ["In", 0.4969, 0.2476, 0.3579], ["In", 0.7658, 0.0169, 0.3566], ["In", 0.5046, 0.752, 0.3554], ["In", 0.7528, 0.5044, 0.3582], ["As", 0.125, 0.125, 0.3127], ["As", 0.375, 0.375, 0.3127], ["As", 0.125, 0.625, 0.3127], ["As", 0.375, 0.875, 0.3127], ["As", 0.625, 0.125, 0.3127], ["As", 0.875, 0.375, 0.3127], ["As", 0.625, 0.625, 0.3127], ["As", 0.875, 0.875, 0.3127], ["In", 0.0, 0.0, 0.268], ["In", 0.25, 0.25, 0.268], ["In", 0.0, 0.5, 0.268], ["In", 0.25, 0.75, 0.268], ["In", 0.5, 0.0, 0.268], ["In", 0.75, 0.25, 0.268], ["In", 0.5, 0.5, 0.268], ["In", 0.75, 0.75, 0.268], ["As", 0.125, 0.375, 0.2234], ["As", 0.375, 0.125, 0.2234], ["As", 0.125, 0.875, 0.2234], ["As", 0.375, 0.625, 0.2234], ["As", 0.625, 0.375, 0.2234], ["As", 0.875, 0.125, 0.2234], ["As", 0.625, 0.875, 0.2234], ["As", 0.875, 0.625, 0.2234], ["In", 0.0, 0.25, 0.1787], ["In", 0.25, 0.0, 0.1787], ["In", 0.0, 0.75, 0.1787], ["In", 0.25, 0.5, 0.1787], ["In", 0.5, 0.25, 0.1787], ["In", 0.75, 0.0, 0.1787], ["In", 0.5, 0.75, 0.1787], ["In", 0.75, 0.5, 0.1787], ["As", 0.125, 0.125, 0.134], ["As", 0.375, 0.375, 0.134], ["As", 0.125, 0.625, 0.134], ["As", 0.375, 0.875, 0.134], ["As", 0.625, 0.125, 0.134], ["As", 0.875, 0.375, 0.134], ["As", 0.625, 0.625, 0.134], ["As", 0.875, 0.875, 0.134], ["In", 0.9883, 0.0146, 0.09], ["In", 0.2451, 0.253, 0.0911], ["In", 0.0051, 0.4974, 0.0915], ["In", 0.2573, 0.7422, 0.0902], ["In", 0.4965, 0.0022, 0.0911], ["In", 0.7534, 0.2491, 0.0913], ["In", 0.5018, 0.5043, 0.09], ["In", 0.734, 0.7631, 0.0913], ["As", 0.1386, 0.3868, 0.0443], ["As", 0.3559, 0.1148, 0.0493], ["As", 0.1121, 0.8738, 0.0494], ["As", 0.3899, 0.6331, 0.0439], ["As", 0.6343, 0.3779, 0.0487], ["As", 0.8787, 0.1445, 0.0409], ["As", 0.6065, 0.8756, 0.0438], ["As", 0.8588, 0.6192, 0.0563], ["In", 0.0014, 0.2883, 0.9978], ["In", 0.2612, 0.9468, 0.0041], ["In", 0.002, 0.7195, 0.0168], ["In", 0.2828, 0.4942, 0.9998], ["In", 0.4881, 0.2518, 0.0168], ["In", 0.7221, 0.0245, 0.0099], ["In", 0.4665, 0.7802, 0.9889], ["In", 0.7685, 0.492, 0.0031], ["O", 0.4163, 0.1506, 0.6576], ["Si", 0.6642, 0.5222, 0.7441], ["O", 0.65, 0.5616, 0.8993], ["O", 0.2374, 0.3205, 0.9168], ["O", 0.6494, 0.0397, 0.5533], ["O", 0.0939, 0.201, 0.9602], ["O", 0.8676, 0.191, 0.7478], ["B", 0.285, 0.4477, 0.83], ["O", 0.0601, 0.2784, 0.6624], ["O", 0.0168, 0.3031, 0.7889], ["Si", 0.824, 0.2358, 0.535], ["O", 0.5954, 0.3988, 0.565], ["Si", 0.3837, 0.0416, 0.938], ["Si", 0.6219, 0.4057, 0.6675], ["O", 0.6351, 0.9012, 0.8173], ["Si", 0.4054, 0.174, 0.6124], ["Si", 0.7588, 0.4457, 0.4929], ["O", 0.299, 0.1365, 0.9551], ["Si", 0.0537, 0.6462, 0.8059], ["Si", 0.8402, 0.8019, 0.5074], ["O", 0.0173, 0.0524, 0.6506], ["O", 0.5748, 0.4473, 0.8375], ["Si", 0.5019, 0.4105, 0.9456], ["Si", 0.2643, 0.9961, 0.7996], ["O", 0.7725, 0.7905, 0.7776], ["Si", 0.2909, 0.7519, 0.7907], ["O", 0.4629, 0.0162, 0.5175], ["O", 0.841, 0.4205, 0.4551], ["O", 0.411, 0.9585, 0.9744], ["O", 0.5777, 0.1102, 0.7811], ["O", 0.6924, 0.4721, 0.7004], ["B", 0.1647, 0.8328, 0.5981], ["O", 0.5104, 0.8017, 0.5359], ["O", 0.4275, 0.9793, 0.7071], ["O", 0.4119, 0.3962, 0.7559], ["O", 0.6846, 0.9493, 0.8881], ["Si", 0.8396, 0.6947, 0.7554], ["O", 0.9106, 0.7187, 0.5344], ["O", 0.9189, 0.4546, 0.6482], ["O", 0.847, 0.7325, 0.7099], ["Si", 0.783, 0.0959, 0.7357], ["O", 0.0662, 0.1902, 0.5967], ["O", 0.0734, 0.3579, 0.8613], ["O", 0.6042, 0.8935, 0.7432], ["Si", 0.0223, 0.7116, 0.8972], ["Si", 0.1622, 0.4077, 0.8922], ["O", 0.492, 0.8641, 0.8715], ["Si", 0.0114, 0.3973, 0.6753], ["O", 0.1318, 0.9721, 0.7051], ["O", 0.9545, 0.6159, 0.9206], ["Si", 0.0659, 0.2366, 0.5115], ["Si", 0.7326, 0.0136, 0.5175], ["O", 0.1311, 0.8794, 0.5632], ["O", 0.4394, 0.6048, 0.5134], ["Si", 0.4934, 0.4011, 0.7982], ["O", 0.4154, 0.5592, 0.7037], ["O", 0.918, 0.4344, 0.9725], ["Si", 0.3086, 0.5608, 0.5078], ["Si", 0.8769, 0.776, 0.6663], ["Si", 0.4624, 0.6634, 0.7271], ["O", 0.7791, 0.5765, 0.7596], ["Si", 0.4849, 0.1387, 0.8135], ["B", 0.9752, 0.9297, 0.9025], ["Si", 0.0022, 0.527, 0.9515], ["O", 0.2807, 0.5801, 0.9501], ["B", 0.5341, 0.3055, 0.5685], ["O", 0.0636, 0.5914, 0.987], ["O", 0.9664, 0.3716, 0.7192], ["O", 0.9094, 0.8561, 0.4701], ["Si", 0.1919, 0.0076, 0.8849], ["Si", 0.5299, 0.0903, 0.5499], ["O", 0.7743, 0.007, 0.7709], ["O", 0.5738, 0.2986, 0.9385], ["O", 0.3887, 0.4694, 0.8217], ["Si", 0.1594, 0.0836, 0.7291], ["O", 0.1716, 0.6916, 0.7905], ["O", 0.1973, 0.7258, 0.5984], ["Si", 0.6382, 0.609, 0.9433], ["O", 0.5819, 0.6285, 0.7433], ["O", 0.7935, 0.8664, 0.6475], ["O", 0.0259, 0.5522, 0.5035], ["O", 0.0669, 0.1107, 0.4987], ["Si", 0.6357, 0.5057, 0.5909], ["Si", 0.529, 0.8935, 0.7044], ["O", 0.9473, 0.8214, 0.9031], ["O", 0.6065, 0.1447, 0.9882], ["O", 0.3063, 0.9761, 0.9075], ["O", 0.8075, 0.0238, 0.6968], ["O", 0.2037, 0.3633, 0.6121], ["O", 0.799, 0.9069, 0.5325], ["Si", 0.0853, 0.3897, 0.8146], ["O", 0.1716, 0.0573, 0.7748], ["O", 0.2401, 0.6495, 0.4847], ["O", 0.2808, 0.5514, 0.63], ["O", 0.608, 0.9389, 0.6701], ["O", 0.6859, 0.3018, 0.6469], ["O", 0.9648, 0.5562, 0.5799], ["O", 0.7399, 0.739, 0.4868], ["O", 0.261, 0.5495, 0.5523], ["O", 0.4673, 0.0742, 0.5906], ["Si", 0.3973, 0.1076, 0.7011], ["Si", 0.7582, 0.2089, 0.6248], ["O", 0.478, 0.2701, 0.815], ["Si", 0.4227, 0.8867, 0.5167], ["Si", 0.7318, 0.979, 0.6605], ["O", 0.3058, 0.3892, 0.6831], ["O", 0.1167, 0.477, 0.6723], ["Si", 0.1975, 0.2017, 0.9317], ["O", 0.4931, 0.6447, 0.8617], ["Si", 0.6007, 0.1691, 0.9408], ["O", 0.7166, 0.1346, 0.9217], ["O", 0.9931, 0.8385, 0.6701], ["O", 0.5611, 0.7146, 0.9476], ["O", 0.7709, 0.954, 0.9598], ["Si", 0.4214, 0.7515, 0.8693], ["Si", 0.5853, 0.9488, 0.8567], ["O", 0.2047, 0.9691, 0.841], ["O", 0.5378, 0.2222, 0.5404], ["O", 0.2884, 0.8806, 0.7783], ["Si", 0.2816, 0.6257, 0.5914], ["O", 0.1655, 0.8845, 0.4938], ["O", 0.8796, 0.2115, 0.6422], ["Si", 0.4917, 0.6755, 0.5505], ["O", 0.3301, 0.7548, 0.8356], ["O", 0.0853, 0.9535, 0.9051], ["O", 0.1389, 0.7274, 0.9198], ["O", 0.5351, 0.0718, 0.8511], ["O", 0.2424, 0.4847, 0.8664], ["O", 0.5802, 0.5015, 0.9675], ["O", 0.3379, 0.4471, 0.4824], ["O", 0.7166, 0.0833, 0.6311], ["O", 0.5828, 0.492, 0.6338], ["O", 0.8804, 0.6689, 0.6384], ["O", 0.82, 0.1147, 0.5164], ["O", 0.9584, 0.689, 0.777], ["O", 0.7714, 0.2384, 0.5785], ["Si", 0.1804, 0.2533, 0.5873], ["Si", 0.0059, 0.1787, 0.6383], ["Si", 0.6979, 0.8986, 0.7764], ["O", 0.4026, 0.6776, 0.5853], ["O", 0.7484, 0.3142, 0.5067], ["O", 0.896, 0.0093, 0.9015], ["O", 0.4092, 0.8694, 0.4698], ["Si", 0.4107, 0.4258, 0.7102], ["O", 0.0669, 0.1763, 0.7279], ["B", 0.5741, 0.151, 0.7443], ["O", 0.0913, 0.319, 0.4748], ["Si", 0.883, 0.55, 0.6173], ["O", 0.5992, 0.6157, 0.5675], ["O", 0.6679, 0.0116, 0.4767], ["Si", 0.5427, 0.5258, 0.8724], ["O", 0.4752, 0.1784, 0.7292], ["O", 0.463, 0.4613, 0.905], ["O", 0.7647, 0.5142, 0.6002], ["O", 0.9501, 0.2757, 0.5319], ["O", 0.0447, 0.5141, 0.8071], ["O", 0.0923, 0.4575, 0.9283], ["O", 0.6067, 0.4273, 0.7696], ["Si", 0.7685, 0.0084, 0.9173], ["O", 0.4958, 0.0994, 0.9249], ["O", 0.1773, 0.1372, 0.8909], ["O", 0.4098, 0.3753, 0.979], ["O", 0.0364, 0.6878, 0.8513], ["O", 0.4783, 0.7719, 0.6997], ["O", 0.5128, 0.3653, 0.6887], ["O", 0.6688, 0.1575, 0.7239], ["Si", 0.0759, 0.9391, 0.6637], ["O", 0.2724, 0.1317, 0.7123], ["O", 0.1623, 0.8944, 0.6315], ["O", 0.3682, 0.0765, 0.8054], ["O", 0.2819, 0.7823, 0.9786], ["Si", 0.229, 0.4429, 0.6496], ["B", 0.1989, 0.8795, 0.5315], ["Si", 0.9797, 0.2615, 0.7459], ["O", 0.4673, 0.289, 0.6005], ["O", 0.2164, 0.3877, 0.8061], ["Si", 0.9346, 0.5866, 0.5345], ["O", 0.3097, 0.8715, 0.5403], ["O", 0.1694, 0.2687, 0.5405], ["O", 0.3775, 0.6923, 0.7624], ["O", 0.3545, 0.7458, 0.9099], ["O", 0.6413, 0.4943, 0.4841], ["Si", 0.2594, 0.7052, 0.9388], ["O", 0.8222, 0.5189, 0.5243], ["O", 0.7521, 0.6207, 0.9665], ["O", 0.2808, 0.1724, 0.5976]]}, "structure_after_r2scan": {"lattice_angstrom": [[12.219, 0.0, 0.0], [0.0, 12.219, 0.0], [0.0, 0.0, 34.19]], "sites_fractional": [["In", 0.0321, 0.9606, 0.4658], ["In", 0.2469, 0.3062, 0.4484], ["In", 0.0071, 0.4655, 0.4511], ["In", 0.2561, 0.7705, 0.4486], ["In", 0.5157, 0.9858, 0.4461], ["In", 0.7647, 0.261, 0.4328], ["In", 0.4964, 0.4988, 0.4525], ["In", 0.7687, 0.7668, 0.4302], ["As", 0.1299, 0.3946, 0.3931], ["As", 0.3733, 0.1347, 0.4134], ["As", 0.1258, 0.8797, 0.4014], ["As", 0.3868, 0.635, 0.4047], ["As", 0.6089, 0.3732, 0.3994], ["As", 0.8967, 0.1132, 0.4076], ["As", 0.6278, 0.8831, 0.3923], ["As", 0.8909, 0.6155, 0.4011], ["In", 0.0001, 0.2481, 0.3582], ["In", 0.255, 0.0081, 0.3605], ["In", 0.0013, 0.75, 0.3573], ["In", 0.2674, 0.5184, 0.3559], ["In", 0.4912, 0.2414, 0.3578], ["In", 0.7645, 0.0152, 0.3567], ["In", 0.5013, 0.7484, 0.3552], ["In", 0.7506, 0.502, 0.3587], ["As", 0.125, 0.125, 0.3127], ["As", 0.375, 0.375, 0.3127], ["As", 0.125, 0.625, 0.3127], ["As", 0.375, 0.875, 0.3127], ["As", 0.625, 0.125, 0.3127], ["As", 0.875, 0.375, 0.3127], ["As", 0.625, 0.625, 0.3127], ["As", 0.875, 0.875, 0.3127], ["In", 0.0, 0.0, 0.268], ["In", 0.25, 0.25, 0.268], ["In", 0.0, 0.5, 0.268], ["In", 0.25, 0.75, 0.268], ["In", 0.5, 0.0, 0.268], ["In", 0.75, 0.25, 0.268], ["In", 0.5, 0.5, 0.268], ["In", 0.75, 0.75, 0.268], ["As", 0.125, 0.375, 0.2234], ["As", 0.375, 0.125, 0.2234], ["As", 0.125, 0.875, 0.2234], ["As", 0.375, 0.625, 0.2234], ["As", 0.625, 0.375, 0.2234], ["As", 0.875, 0.125, 0.2234], ["As", 0.625, 0.875, 0.2234], ["As", 0.875, 0.625, 0.2234], ["In", 0.0, 0.25, 0.1787], ["In", 0.25, 0.0, 0.1787], ["In", 0.0, 0.75, 0.1787], ["In", 0.25, 0.5, 0.1787], ["In", 0.5, 0.25, 0.1787], ["In", 0.75, 0.0, 0.1787], ["In", 0.5, 0.75, 0.1787], ["In", 0.75, 0.5, 0.1787], ["As", 0.125, 0.125, 0.134], ["As", 0.375, 0.375, 0.134], ["As", 0.125, 0.625, 0.134], ["As", 0.375, 0.875, 0.134], ["As", 0.625, 0.125, 0.134], ["As", 0.875, 0.375, 0.134], ["As", 0.625, 0.625, 0.134], ["As", 0.875, 0.875, 0.134], ["In", 0.9889, 0.0134, 0.089], ["In", 0.2463, 0.2508, 0.0897], ["In", 0.0047, 0.4973, 0.0903], ["In", 0.2558, 0.7425, 0.0892], ["In", 0.4966, 0.0009, 0.0894], ["In", 0.7531, 0.2484, 0.0902], ["In", 0.5017, 0.5046, 0.0888], ["In", 0.7334, 0.7632, 0.0901], ["As", 0.135, 0.3829, 0.0421], ["As", 0.3514, 0.1082, 0.0465], ["As", 0.1063, 0.8668, 0.0472], ["As", 0.3858, 0.6313, 0.0415], ["As", 0.6308, 0.3739, 0.0466], ["As", 0.8755, 0.1401, 0.039], ["As", 0.6007, 0.868, 0.0415], ["As", 0.8522, 0.6127, 0.0544], ["In", 0.9983, 0.2823, 0.9948], ["In", 0.2523, 0.9379, 0.0005], ["In", 0.9922, 0.7142, 0.0134], ["In", 0.2805, 0.4865, 0.9973], ["In", 0.4857, 0.2446, 0.0141], ["In", 0.718, 0.0179, 0.008], ["In", 0.4565, 0.7701, 0.9831], ["In", 0.7647, 0.4854, 0.9996], ["O", 0.4039, 0.1339, 0.6551], ["Si", 0.6559, 0.5033, 0.7414], ["O", 0.6466, 0.5534, 0.8947], ["O", 0.2316, 0.3042, 0.9115], ["O", 0.6447, 0.0211, 0.5515], ["O", 0.087, 0.1916, 0.9571], ["O", 0.8532, 0.1767, 0.7447], ["B", 0.2755, 0.432, 0.8279], ["O", 0.051, 0.2584, 0.6605], ["O", 0.0054, 0.2869, 0.7876], ["Si", 0.816, 0.2234, 0.5326], ["O", 0.5865, 0.3813, 0.5619], ["Si", 0.3757, 0.0292, 0.936], ["Si", 0.6138, 0.3857, 0.6654], ["O", 0.6297, 0.8887, 0.8155], ["Si", 0.3973, 0.1561, 0.6098], ["Si", 0.7571, 0.4372, 0.4907], ["O", 0.2906, 0.1241, 0.9526], ["Si", 0.0451, 0.6321, 0.7998], ["Si", 0.8401, 0.7891, 0.5069], ["O", 0.0138, 0.0327, 0.647], ["O", 0.5666, 0.4361, 0.8341], ["Si", 0.5, 0.4006, 0.9421], ["Si", 0.2596, 0.9791, 0.7981], ["O", 0.7591, 0.7728, 0.7739], ["Si", 0.2822, 0.7346, 0.7869], ["O", 0.4594, 0.9994, 0.5155], ["O", 0.8388, 0.4119, 0.4526], ["O", 0.4061, 0.9466, 0.9723], ["O", 0.5699, 0.0988, 0.7788], ["O", 0.6849, 0.4525, 0.6978], ["B", 0.1621, 0.8167, 0.598], ["O", 0.5084, 0.785, 0.5346], ["O", 0.4142, 0.958, 0.7024], ["O", 0.4029, 0.3789, 0.7535], ["O", 0.6681, 0.929, 0.8881], ["Si", 0.8276, 0.6787, 0.7516], ["O", 0.9127, 0.7056, 0.5329], ["O", 0.9111, 0.4353, 0.6462], ["O", 0.8318, 0.7172, 0.7061], ["Si", 0.7707, 0.0797, 0.7321], ["O", 0.0594, 0.1737, 0.5939], ["O", 0.0604, 0.3519, 0.8595], ["O", 0.5884, 0.8777, 0.7417], ["Si", 0.016, 0.6944, 0.8909], ["Si", 0.1541, 0.3952, 0.89], ["O", 0.4745, 0.8531, 0.865], ["Si", 0.0034, 0.3778, 0.6735], ["O", 0.1123, 0.9505, 0.7053], ["O", 0.952, 0.5924, 0.9119], ["Si", 0.0587, 0.2241, 0.5098], ["Si", 0.7297, 0.9976, 0.5162], ["O", 0.131, 0.868, 0.5635], ["O", 0.4344, 0.5923, 0.5116], ["Si", 0.484, 0.3859, 0.7959], ["O", 0.408, 0.5401, 0.7003], ["O", 0.9119, 0.4253, 0.9689], ["Si", 0.3042, 0.5468, 0.5062], ["Si", 0.8637, 0.7582, 0.6626], ["Si", 0.4544, 0.6447, 0.7238], ["O", 0.7705, 0.5592, 0.7563], ["Si", 0.4778, 0.125, 0.8117], ["B", 0.9633, 0.9105, 0.8984], ["Si", 0.9959, 0.5157, 0.9472], ["O", 0.2735, 0.57, 0.9473], ["B", 0.5271, 0.2872, 0.566], ["O", 0.0513, 0.5906, 0.9811], ["O", 0.9585, 0.353, 0.7173], ["O", 0.9066, 0.8431, 0.4686], ["Si", 0.1823, 0.9903, 0.8831], ["Si", 0.5256, 0.0724, 0.5485], ["O", 0.7633, 0.989, 0.7664], ["O", 0.5667, 0.2864, 0.9335], ["O", 0.3788, 0.4548, 0.8189], ["Si", 0.1463, 0.0628, 0.7279], ["O", 0.1617, 0.678, 0.7834], ["O", 0.1929, 0.7094, 0.5961], ["Si", 0.637, 0.5992, 0.9391], ["O", 0.5738, 0.6096, 0.74], ["O", 0.7822, 0.8499, 0.6434], ["O", 0.0275, 0.537, 0.5036], ["O", 0.0612, 0.0979, 0.4974], ["Si", 0.6289, 0.4856, 0.5887], ["Si", 0.518, 0.875, 0.7017], ["O", 0.9384, 0.8014, 0.8984], ["O", 0.6019, 0.1371, 0.9849], ["O", 0.2956, 0.9607, 0.9071], ["O", 0.7988, 0.009, 0.6929], ["O", 0.1965, 0.3453, 0.6103], ["O", 0.803, 0.896, 0.5318], ["Si", 0.0742, 0.3764, 0.8123], ["O", 0.1658, 0.0394, 0.7734], ["O", 0.2355, 0.6319, 0.4812], ["O", 0.2735, 0.5332, 0.6281], ["O", 0.599, 0.9213, 0.6681], ["O", 0.6786, 0.283, 0.6444], ["O", 0.9595, 0.5392, 0.5789], ["O", 0.7375, 0.7285, 0.4869], ["O", 0.2565, 0.5353, 0.5504], ["O", 0.4613, 0.0561, 0.5888], ["Si", 0.3833, 0.0864, 0.698], ["Si", 0.7499, 0.1906, 0.6219], ["O", 0.4686, 0.256, 0.813], ["Si", 0.4204, 0.8691, 0.5154], ["Si", 0.7215, 0.9621, 0.6575], ["O", 0.2982, 0.3698, 0.6808], ["O", 0.1086, 0.4577, 0.6701], ["Si", 0.1899, 0.1882, 0.9284], ["O", 0.4889, 0.6349, 0.8569], ["Si", 0.5933, 0.1571, 0.9373], ["O", 0.7072, 0.1187, 0.9176], ["O", 0.9812, 0.8183, 0.665], ["O", 0.5574, 0.7029, 0.9439], ["O", 0.7642, 0.943, 0.9582], ["Si", 0.4103, 0.7366, 0.8649], ["Si", 0.5749, 0.9342, 0.8544], ["O", 0.2014, 0.9509, 0.8395], ["O", 0.5323, 0.2035, 0.5379], ["O", 0.2856, 0.8647, 0.7762], ["Si", 0.277, 0.6092, 0.59], ["O", 0.1619, 0.87, 0.4937], ["O", 0.8724, 0.1901, 0.6379], ["Si", 0.4879, 0.6593, 0.5495], ["O", 0.3155, 0.7303, 0.8324], ["O", 0.0729, 0.9372, 0.9013], ["O", 0.1335, 0.7116, 0.9127], ["O", 0.5299, 0.0592, 0.8491], ["O", 0.2331, 0.4725, 0.8638], ["O", 0.5833, 0.4888, 0.9631], ["O", 0.335, 0.4335, 0.4807], ["O", 0.7055, 0.0657, 0.6275], ["O", 0.5757, 0.472, 0.6314], ["O", 0.865, 0.6497, 0.6353], ["O", 0.8101, 0.1038, 0.5128], ["O", 0.9487, 0.6748, 0.7713], ["O", 0.7611, 0.2227, 0.5756], ["Si", 0.1735, 0.2369, 0.5848], ["Si", 0.9991, 0.1591, 0.6356], ["Si", 0.6861, 0.8821, 0.7736], ["O", 0.3986, 0.6603, 0.5842], ["O", 0.7441, 0.3049, 0.5039], ["O", 0.8823, 0.9881, 0.8972], ["O", 0.4066, 0.8534, 0.4683], ["Si", 0.4028, 0.407, 0.7078], ["O", 0.0541, 0.1562, 0.7273], ["B", 0.5614, 0.1329, 0.7414], ["O", 0.0839, 0.3035, 0.4722], ["Si", 0.8742, 0.5298, 0.6154], ["O", 0.5946, 0.5969, 0.5656], ["O", 0.6659, 0.9866, 0.4753], ["Si", 0.5379, 0.5167, 0.8688], ["O", 0.4601, 0.1553, 0.727], ["O", 0.4593, 0.4547, 0.9022], ["O", 0.7588, 0.4895, 0.5968], ["O", 0.9422, 0.2626, 0.5296], ["O", 0.0376, 0.4999, 0.8009], ["O", 0.0909, 0.4405, 0.9286], ["O", 0.5976, 0.4087, 0.7666], ["Si", 0.7571, 0.9915, 0.9148], ["O", 0.487, 0.0871, 0.9224], ["O", 0.1682, 0.1203, 0.8884], ["O", 0.4085, 0.3685, 0.9759], ["O", 0.0293, 0.676, 0.8446], ["O", 0.4713, 0.752, 0.6958], ["O", 0.5044, 0.3452, 0.6863], ["O", 0.6543, 0.1367, 0.7196], ["Si", 0.0661, 0.9184, 0.6624], ["O", 0.2567, 0.1071, 0.7077], ["O", 0.1592, 0.8736, 0.6324], ["O", 0.3625, 0.0606, 0.8033], ["O", 0.2685, 0.7748, 0.9735], ["Si", 0.2215, 0.4247, 0.6477], ["B", 0.1966, 0.8645, 0.5314], ["Si", 0.9679, 0.2438, 0.7446], ["O", 0.4603, 0.2704, 0.5978], ["O", 0.2061, 0.3703, 0.8047], ["Si", 0.9344, 0.5733, 0.5337], ["O", 0.3078, 0.8524, 0.5387], ["O", 0.1621, 0.2578, 0.5383], ["O", 0.3698, 0.6754, 0.7588], ["O", 0.3499, 0.7313, 0.9068], ["O", 0.6405, 0.4866, 0.4812], ["Si", 0.2504, 0.6938, 0.9347], ["O", 0.8215, 0.5094, 0.5217], ["O", 0.7521, 0.6117, 0.9616], ["O", 0.2745, 0.155, 0.5931]]}, "definitions": "The barrier for holes is the channel's valence edge less the insulator's, and that for electrons is the insulator's conduction edge less the channel's. By our own rule, the glass's valence edge passes over one filled level for every 20 anions, which in oxides usually puts it 0.2 to 0.7 eV under the highest, and with nitrogen can put it further. Its conduction edge passes over up to as many empty levels that are spread over fewer than ten atoms.", "run_times": ["r²SCAN and HSE06 on the channel's crystal in our DFT code (8 atoms): 52 s on 16 vCPUs (AMD EPYC).", "melt, quench and vibrations of the glass with PET-MAD, 6 runs (118 atoms): 2,269 to 2,342 s each on 4 vCPUs (AMD EPYC).", "r²SCAN relaxation of the glass in our DFT code, 6 runs (118 atoms): 123 to 298 s each on 16 vCPUs (AMD EPYC).", "levels of the glass in our DFT code, once with HSE06 and twice with dielectric-dependent PBE0, 6 runs (118 atoms): 240 to 403 s each on 16 vCPUs (AMD EPYC, Intel Xeon).", "melt and quench of the insulator on the channel with PET-MAD, 10 runs (274 atoms): 779 to 1,994 s each on 16 vCPUs (AMD EPYC, Intel Xeon).", "r²SCAN relaxation of the stack in our DFT code, 10 runs (274 atoms): 338 to 673 s each on 16 vCPUs (AMD EPYC, Intel Xeon)."]}